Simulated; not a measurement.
{"formula": "Sr6MgW4O18", "space_group": "P1", "property": "effective masses", "method": {"name": "r²SCAN+U without spin–orbit coupling or phonons, as the bare bands' conductivity masses, averaged over each edge's carriers at 300 K", "program": "The DFT code and BoltzTraP2 26.3.1"}, "notes": ["A carrier's mass is the harmonic mean over directions.", "The distance to the next band is the least at one k-point, among the states within 0.1 eV of the edge.", "A density-of-states mass is that of one band with both spins which would hold as many carriers.", "Spin–orbit coupling on its heavy atoms can change the masses markedly.", "The moments are held in their order, which a real crystal may have lost at 300 K. Another order, even of nearly the same energy, can halve or double a heavy mass.", "Values are capped at 50 mₑ. A heavier mass is only rough, and the interpolation's noise can make it far too light.", "These masses can depend strongly on the U, and with the same U two codes differed by a quarter in one of our tests. Real carriers in such a crystal may hop as small polarons, which are left out.", "Coordinates of k are in the reciprocal axes of the conventional cell.", "The remaining notes are on the crystal's structure and ground state.", "The gap in r²SCAN+U may be too narrow, but a U on Mo or W can also open a gap in a crystal that is really a metal.", "The magnetic orders were compared without spin–orbit coupling, which is strong on W, and can change which is lowest.", "r²SCAN+U can choose the wrong magnetic order, or give one to a crystal that really has none.", "A U can give moments to a compound with one d electron that really has none, as it does the metal SrVO₃, and VO₂, whose ions really pair."], "caution": "Some of these results are doubtful; see the notes after them.", "values": {"electron_mass_mₑ": 20, "electron_masses_by_direction_mₑ": {"at 16° from c": 11, "at 21° from the normal to the bc plane": 20, "at 12° from the normal to the ac plane": "over 50"}, "electron_density_of_states_mass_mₑ": 11, "effective_density_of_conduction_states_at_300_K_per_cm3": 8.8e+20, "conduction_bottom_at": "Γ", "distance_to_the_next_conduction_band_of_its_spin_eV": 0.01, "distance_to_the_conduction_bottom_of_the_other_spin_eV": 0.01, "hole_mass_mₑ": 31, "hole_masses_by_direction_mₑ": {"at 5° from c": 14, "at 14° from the normal to the ac plane": "over 50", "at 11° from the normal to the bc plane": "over 50"}, "hole_density_of_states_mass_mₑ": 8.5, "effective_density_of_valence_states_at_300_K_per_cm3": 6.2e+20, "valence_top_at": "zone-boundary point k = (0.5, 0.5, 0.5)", "distance_to_the_next_valence_band_of_its_spin_eV": 2.3, "distance_to_the_valence_top_of_the_other_spin_eV": 0.29}, "structure": {"cell": {"a": 6.807, "b": 7.147, "c": 8.96, "alpha": 78.31, "beta": 79.19, "gamma": 85.99}, "sites": [["Sr", "1a", 0, 0, 0], ["Sr", "1a", 0.1011, 0.9111, 0.5219], ["Sr", "1a", 0.2583, 0.3801, 0.2564], ["Sr", "1a", 0.4357, 0.2125, 0.7611], ["Sr", "1a", 0.6226, 0.6235, 0.4462], ["Sr", "1a", 0.7555, 0.5055, 0.0221], ["Mg", "1a", 0.6294, 0.7957, 0.768], ["W", "1a", 0.0116, 0.4344, 0.6381], ["W", "1a", 0.217, 0.6228, 0.8411], ["W", "1a", 0.5129, 0.9362, 0.137], ["W", "1a", 0.6882, 0.1003, 0.3608], ["O", "1a", 0.0111, 0.5929, 0.4504], ["O", "1a", 0.0852, 0.6167, 0.0402], ["O", "1a", 0.0804, 0.3456, 0.8521], ["O", "1a", 0.1483, 0.2318, 0.5745], ["O", "1a", 0.2868, 0.5682, 0.6293], ["O", "1a", 0.3065, 0.8808, 0.7786], ["O", "1a", 0.3107, 0.0854, 0.0618], ["O", "1a", 0.4225, 0.966, 0.3634], ["O", "1a", 0.4878, 0.6684, 0.1926], ["O", "1a", 0.4858, 0.5513, 0.8713], ["O", "1a", 0.5467, 0.3001, 0.4277], ["O", "1a", 0.6248, 0.2042, 0.1492], ["O", "1a", 0.6719, 0.9257, 0.9292], ["O", "1a", 0.703, 0.9333, 0.5492], ["O", "1a", 0.7576, 0.366, 0.6741], ["O", "1a", 0.7709, 0.8863, 0.2401], ["O", "1a", 0.932, 0.6733, 0.7524], ["O", "1a", 0.9422, 0.1828, 0.3143]], "relaxed_in": "r²SCAN+U (U = 3 eV on W)", "starting_structure": "a calculated one from the Alexandria database"}, "ground_state": {"method": "r²SCAN+U", "program": "dft", "energy_above_hull_meV_per_atom": 110, "magnetic_order": "ferrimagnetic"}, "notes_on_the_results": {"notes": ["Electrons, whose edge lies at Γ: 11.0 mₑ at 16° from c, 20.2 at 21° from the normal to the bc plane and 77 at 12° from the normal to the ac plane, with a harmonic mean of 19.6. Their density-of-states mass, that of one band with both spins which would hold as many carriers as all their valleys do, is 10.7 mₑ. At the edge's own wavevector, the next band of its spin lies 0.14 eV higher. Among the states within 0.1 eV of the edge, that vertical distance falls to about 0.01 eV. The other spin's edge lies about 0.01 eV higher.", "Holes, whose edge lies at the zone-boundary point k = (0.5, 0.5, 0.5): 13.9 mₑ at 5° from c, 56 at 14° from the normal to the ac plane and 150 at 11° from the normal to the bc plane, with a harmonic mean of 31.1. Their density-of-states mass, that of one band with both spins which would hold as many carriers as all their valleys do, is 8.51 mₑ. At the edge's own wavevector, the next band of its spin lies 2.42 eV lower. Among the states within 0.1 eV of the edge, that vertical distance falls to about 2.30 eV. The other spin's edge lies about 0.29 eV lower.", "The remaining notes are on the crystal's structure and ground state.", "The lowest calculated mixture of competing phases rests on the fitted energy of W, with which that metal's compounds are usually off by 0.1 eV for each of its atoms, and seldom by over 0.3. Alloys and other metal-rich compounds of W are left out in r²SCAN+U, and one of them might lower the mixture.", "Its opposed W moments are equal, as in an antiferromagnet, and it counts as ferrimagnetic only because no symmetry relates their sites."], "on_the_method": {"known_error": "We have no test on magnets or on bands as narrow as its electrons' and holes', whose masses depend strongly on the functional and the U, and whose real carriers often hop as small polarons."}}, "run_times": {"this_property": ["r²SCAN+U single point with band energies, 4 runs (29 atoms, 112 k-points, spin-polarised): from 2.0 min (bands at 74 k-points) to 5.1 min (bands at 320 k-points) on 16 vCPUs (AMD EPYC), summing to 15 min.", "BoltzTraP2, band interpolation and Boltzmann transport (29 atoms, 13 bands, 210 irreducible k-points): 5 s on 4 vCPUs (AMD EPYC).", "Together these used 4.0 vCPU-hours."]}}